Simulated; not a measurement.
{"formula": "InSb", "space_group": "F-43m", "property": "the optical frequencies, with the atoms that move in each", "method": {"name": "lattice dynamics at Γ, starting from the crystal as relaxed in MS2", "program": "VASP 6.6.1", "run_in": "MS2", "as_run": ["VASP calculated the vibrations at Γ from displacements in MS2, for the relaxed crystal."], "in_general": "The harmonic frequencies at the zone centre of the primitive cell are calculated in the ground state's own method and magnetic order, for a metal or an insulator. They leave out the longitudinal shift, anharmonicity and the rest of the zone, so they can't show that a crystal is stable. Against 15 or more crystals' measurements, r²SCAN's and HSE06's highest frequency was typically 2 or 3% off, more if soft. Our DFT code gives the force constants, or VASP the forces on displaced atoms, from which our own scripts take them. The scripts impose the crystal's symmetry and the acoustic sum rule, and find the modes."}, "notes": ["VASP calculated the vibrations at Γ from displacements in MS2, for the relaxed crystal."], "values": {"lowest_optical_vibration_at_Γ_in_cm⁻¹": 172, "highest_vibration_at_Γ_without_the_longitudinal_shift_in_cm⁻¹": 172}, "structure": {"cell": {"a": 6.541}, "sites": [["In", "4a", 0, 0, 0], ["Sb", "4c", 0.25, 0.25, 0.25]], "relaxed_in": "MS2", "starting_structure": "a measured one from the Crystallography Open Database"}, "notes_on_the_results": {"notes": ["Optical vibrations at Γ in cm⁻¹: 172 (×3). Its kinetic energy is 51% In and 49% Sb.", "Each element's frequency in cm⁻¹, if one of its atoms moved in every primitive cell, all in step, with the other atoms held, as a root mean square over sites and directions: In 124 and Sb 120. The root mean square of all the frequencies at Γ, with the three acoustic ones as zero, is 122 cm⁻¹."]}, "run_times": {"this_calculation": ["VASP, MS2 forces in one displaced cell for Γ phonons, 4 runs (2 atoms, 14×14×14 k-mesh): 2.5 to 2.7 min each on 16 vCPUs (AMD EPYC), summing to 10 min."]}}